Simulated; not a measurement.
{"formula": "Y2Ni4ZnSi3", "space_group": "P-4m2", "property": "orbital make-up of the electronic states", "method": {"name": "r²SCAN, with Löwdin's projections of the states", "program": "our DFT code", "known_error": "In our tests on 61 crystals, our DFT code and VASP agreed within 0.05 eV on a centre and 1 point on a share nine times in ten, but another choice of orbitals often changes a share by 10 to 60% of itself, and typically moves a centre by 0.1 eV, or by 0.3 for an early metal's d and 0.7 for a metal's p."}, "notes": ["Our DFT code projects the states on free atoms' orbitals, made orthogonal by Löwdin's method, and our own script averages over energy, so counts and shares are approximate.", "A shell's centre is the mean energy of the middle 80% of its filled states, over all its element's atoms, and its marks are the means around their 10% and 90% points. Its count includes its share of the bonds, so a formally empty shell has one too.", "In our tests against measurement (in arXiv:1505.05245 and arXiv:2007.11150), r²SCAN put the d states of Zn and Cd 1.6 to 3.2 eV too high.", "Energies are from the Fermi level, and states are counted down to −12 eV, or −17 for Y 4d, Zn 3d and Si 3p. A shell may have gaps between its marks, so its centre is a mean and needn't be a level. Weight in a distant band can pull a mark far out, and the centre too.", "Densities of states are of both spins, and are converged to about 5%, except beside narrow peaks and in dips. Those at the Fermi level are averaged over about 0.1 eV, so beside a steep edge they take in its tail.", "The rest of the states lies in shells that aren't named, such as most elements' outer s, or in no orbital, as between the atoms. Most metals' empty p shells aren't projected on, so their neighbours' counts and shares take in part of that weight.", "The d shell of Y is wide enough to take in part of the neighbours' states, so its weight in the filled states and at the Fermi level can be too high."], "values": {"filled_shells": {"Y 4d": {"electrons_per_atom": 2.3, "centre_eV": -2.74, "lower_mark_eV": -7.5, "upper_mark_eV": -0.3}, "Ni 3d": {"electrons_per_atom": 8.9, "centre_eV": -2.2, "lower_mark_eV": -3.7, "upper_mark_eV": -1.0}, "Zn 3d": {"electrons_per_atom": 9.9, "centre_eV": -7.42, "lower_mark_eV": -7.6, "upper_mark_eV": -7.0}, "Si 3p": {"electrons_per_atom": 3.2, "centre_eV": -3.4, "lower_mark_eV": -5.8, "upper_mark_eV": -0.7}}, "states_at_the_fermi_level_per_eV_per_atom": 0.55, "mean_states_per_eV_per_atom_in_ranges_from_the_fermi_level": {"−1.5 to 0 eV": 0.68, "−0.3 to 0 eV": 0.7, "0 to 0.3 eV": 0.51, "0 to 1.5 eV": 0.39}, "shares_at_the_fermi_level_percent": {"Ni 3d": 41, "Y 4d": 25, "Si 3p": 20, "the rest": 14}, "states_at_the_fermi_level_per_eV_per_atom_of_its_element": {"Y 4d": 0.68, "Ni 3d": 0.56, "Zn 3d": 0.017, "Si 3p": 0.37}}, "structure": {"cell": {"a": 3.971, "c": 9.471}, "sites": [["Y", "2g", 0, 0.5, 0.2484], ["Ni", "1a", 0, 0, 0], ["Ni", "1b", 0.5, 0.5, 0], ["Ni", "2g", 0, 0.5, 0.6338], ["Zn", "1c", 0.5, 0.5, 0.5], ["Si", "1d", 0, 0, 0.5], ["Si", "2g", 0, 0.5, 0.8731]], "relaxed_in": "r²SCAN", "starting_structure": "a calculated one from the Alexandria database"}, "ground_state": {"method": "r²SCAN", "program": "our DFT code", "energy_above_hull_meV_per_atom": 0, "magnetic_order": "none"}, "notes_on_the_results": {"notes": ["Within 1.5 eV of the Fermi level the density of states, per eV and atom and averaged over about 0.1 eV, is highest (1.04) at the lower end of that range. Within 1.5 eV of the Fermi level it is lowest (0.31) at +1.05 eV."]}, "run_times": {"this_property": ["Our DFT code, r²SCAN single point with density of states (10 atoms, 324 k-points, 2,023-point k-mesh for the density of states): 24 s on 16 vCPUs (AMD EPYC)."]}}